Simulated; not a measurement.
{"formula": "Ho6Cu16Al7", "space_group": "Fm-3m", "property": "Bader charges", "method": {"name": "r²SCAN, with Bader's analysis of the density", "program": "our DFT code", "known_error": "In our tests on ten compounds of lanthanides with 4f in the core, our DFT code's charge on the lanthanide was 0.03 to 0.08 e higher than VASP's, and no other element's differed by more."}, "notes": ["Sites are numbered by element in the order of the structure's list, and are given only where an element's atoms differ by 0.05 e or more.", "A Bader charge is not an oxidation state: in a salt it's usually smaller, and in an alloy it also counts how the atoms share the space.", "Our own script averages the atoms' charges, and gives any maximum of the density on a bond between two like atoms of a non-metal or metalloid to those atoms.", "Electrons between the atoms, as in an electride, count as an atom's unless the density has a maximum there.", "The remaining notes are on the crystal's structure and ground state.", "Ho is calculated as trivalent, with its 4f electrons held in the core, so their moment and levels are left out. Its PAW file is pslibrary's, regenerated with an added f projector that was set by agreement with VASP."], "values": {"mean_charges_e": {"Ho": 1.42, "Cu": -0.98, "Al": 1.06}, "charges_of_unlike_sites_e": {"Cu1": -0.8, "Cu2": -1.17, "Al1": 1.26, "Al2": 1.02}, "mean_basin_volumes_Å3": {"Ho": 17.4, "Cu": 17.2, "Al": 10.4}, "electrons_outside_the_atoms_per_formula_unit": 0.19}, "structure": {"cell": {"a": 12.202}, "sites": [["Ho", "24e", 0.2866, 0, 0], ["Cu", "32f", 0.1222, 0.1222, 0.1222], ["Cu", "32f", 0.3264, 0.3264, 0.3264], ["Al", "4a", 0, 0, 0], ["Al", "24d", 0, 0.25, 0.25]], "relaxed_in": "r²SCAN", "starting_structure": "a calculated one from the Materials Project"}, "ground_state": {"method": "r²SCAN", "program": "our DFT code", "energy_above_hull_meV_per_atom": 0, "magnetic_order_without_4f_moments": "none"}, "notes_on_the_results": {"notes": ["The density has maxima away from the nuclei, whose 0.19 electrons per formula unit belong to no atom."]}, "run_times": {"this_property": ["Our DFT code, r²SCAN single point with Bader charges (29 atoms, 6×6×6 k-mesh): 39 s on 16 vCPUs (AMD EPYC)."]}}